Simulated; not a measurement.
{"formula": "C13H17NO3", "space_group": "P-1", "property": "band gap", "method": {"name": "HSE06, without phonons or spin–orbit coupling, but for the values that name the coupling", "program": "dft", "known_error": ""}, "notes": ["Coordinates of k are in the reciprocal axes of the conventional cell."], "values": {"band_gap_eV": 3.85, "gap_type": "indirect", "valence_top_at": "zone-boundary point k = (0.5, −0.5, 0)", "conduction_bottom_at": "zone-boundary point k = (0, 0.5, 0)", "least_direct_gap_eV": 4.01, "least_direct_gap_at": "Γ", "band_gap_with_spin_orbit_eV": 3.85}, "structure": {"cell": {"a": 5.668, "b": 9.519, "c": 11.425, "alpha": 103.23, "beta": 92.74, "gamma": 104.67}, "sites": [["C", "2i", 0.0269, 0.3483, 0.0474], ["C", "2i", 0.1466, 0.9027, 0.7706], ["C", "2i", 0.1598, 0.846, 0.6481], ["C", "2i", 0.2047, 0.7536, 0.0236], ["C", "2i", 0.2067, 0.8537, 0.1276], ["C", "2i", 0.2326, 0.2786, 0.6499], ["C", "2i", 0.2886, 0.5118, 0.6045], ["C", "2i", 0.3512, 0.0001, 0.8447], ["C", "2i", 0.3823, 0.8848, 0.6008], ["C", "2i", 0.4153, 0.3454, 0.762], ["C", "2i", 0.411, 0.0201, 0.3247], ["C", "2i", 0.4239, 0.9586, 0.202], ["C", "2i", 0.4751, 0.5891, 0.7144], ["H", "2i", 0.0246, 0.1297, 0.1912], ["H", "2i", -0.0012, 0.7706, 0.5903], ["H", "2i", 0.031, 0.8557, 0.1611], ["H", "2i", 0.0464, 0.2798, 0.673], ["H", "2i", 0.1039, 0.5152, 0.628], ["H", "2i", 0.2337, 0.1629, 0.6104], ["H", "2i", 0.237, 0.9916, 0.3614], ["H", "2i", 0.252, 0.5164, 0.8381], ["H", "2i", 0.3325, 0.5671, 0.5316], ["H", "2i", 0.337, 0.0445, 0.9395], ["H", "2i", 0.3385, 0.4082, 0.3075], ["H", "2i", 0.3752, 0.7425, 0.9881], ["H", "2i", 0.3633, 0.2891, 0.8336], ["H", "2i", 0.3961, 0.8394, 0.506], ["H", "2i", 0.3996, 0.6589, 0.2577], ["H", "2i", 0.4383, 0.4421, 0.1164], ["H", "2i", 0.4645, 0.7033, 0.7517], ["O", "2i", 0.01, 0.446, 0.1401], ["O", "2i", 0.2292, 0.331, 0.0134], ["O", "2i", 0.2935, 0.3597, 0.5601], ["N", "2i", 0.4229, 0.505, 0.8089]], "relaxed_in": "r²SCAN+rVV10", "starting_structure": "a measured one from the Crystallography Open Database"}, "ground_state": {"method": "r²SCAN+rVV10", "program": "dft", "energy_above_hull_meV_per_atom": 164, "band_gap_eV": 3.11, "magnetic_order": "none"}, "notes_on_the_results": {"notes": ["Spin–orbit coupling doesn't change the gap in r²SCAN on this structure, and so is taken not to change HSE06's.", "The remaining notes are on the crystal's structure and ground state.", "Its volume ends 6% smaller than in the measured structure from which it began. The calculation leaves out thermal and zero-point expansion."]}, "run_times": {"this_property": ["HSE06 single point with band energies (68 atoms, 12 k-points, bands at 5 k-points): 42 s on 32 vCPUs (Intel Xeon).", "r²SCAN single point, 2 runs (68 atoms): 11 s (16 k-points) and 40 s (84 k-points) on 16 vCPUs (Intel Xeon).", "r²SCAN single point with band energies, 2 runs (68 atoms, 16 k-points): 10 s (bands at 53 k-points) and 11 s (bands at 30 k-points) on 16 vCPUs (AMD EPYC).", "r²SCAN+SOC single point with band energies (68 atoms, 16 k-points, with a search for the band edges over many further k-points): 22 s on 16 vCPUs (AMD EPYC).", "Together these used 47 vCPU-minutes.", "Of these, the runs added for a study of the band edges with spin–orbit coupling (methods run: r²SCAN, r²SCAN+SOC) used 25 vCPU-minutes.", "A calculation may also rest on runs that weren't added for it."]}}